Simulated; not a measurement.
{"formula": "PtIn2", "space_group": "Fm-3m", "property": "core-level shift in X-ray photoemission", "of": {"line": "In 3d", "reference": "indium, in space group 139"}, "method": {"name": "r²SCAN without spin–orbit coupling, with a core electron lifted to the Fermi level on one atom in a supercell of 24 atoms, and the valence electrons relaxed (ΔSCF). Our own script subtracts the reference crystal's result", "program": "VASP 6.6.1", "known_error": "In our tests on 43 lines of metals it missed the measured shifts by 0.3 eV on average, and Pd's and Pt's in intermetallics were about 0.6 too high."}, "notes": ["A positive shift is a higher binding energy than the reference's. The initial-state part is from the level's depth in the ground state, and the screening part is positive where the hole is screened less well than in the reference. Satellites, vibrations and surfaces are left out.", "The level's depth is from the crystal's own cell, and the screening part from two runs of the supercell with the same settings, with the hole and without. There the hole's atom is a species of its own, and the others may have softer PAW files.", "The reference was calculated at its measured structure."], "structure": {"cell": {"a": 6.404}, "sites": [["Pt", "4a", 0, 0, 0], ["In", "8c", 0.25, 0.25, 0.25]], "relaxed_in": "r²SCAN", "starting_structure": "a measured one from the Crystallography Open Database"}, "values": {"binding_energy_from_the_fermi_level_eV": 443.76, "binding_energy_shift_eV": -0.14, "initial_state_part_eV": -0.24, "screening_part_eV": 0.1, "counted_from": "the Fermi level", "reference_counted_from": "the Fermi level"}, "ground_state": {"method": "r²SCAN", "program": "our DFT code", "energy_above_hull_meV_per_atom": 0, "magnetic_order": "none"}, "run_times": {"this_property": ["VASP, r²SCAN ground state with its core levels, 2 runs: 25 s (3 atoms, 15×15×15 k-mesh) and 42 s (1 atom, 20×20×20 k-mesh) on 16 vCPUs (AMD EPYC).", "VASP, r²SCAN ΔSCF core-level binding energy from a ground state and a core-hole run, 2 runs: 2.1 min (24 atoms, 4×4×4 k-mesh) and 4.8 min (27 atoms, 75 k-points) on 16 vCPUs (AMD EPYC).", "Together these used 2.1 vCPU-hours.", "Its runs, timed or not, include those on its reference."]}}